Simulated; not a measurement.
{"formula": "Y2MgRh3", "space_group": "P-3m1", "property": "electric field gradients and quadrupole couplings", "method": {"name": "r²SCAN", "program": "dft", "known_error": "In our tests on 74 crystals, 83 quadrupole couplings of various elements lay typically 10% from the measured ones, and within 25% four times in five, though small ones can be far off."}, "notes": ["The gradients are for atoms at rest. Vzz is the tensor's principal value of largest size. A coupling is the size of eQVzz/h, for the isotope's tabulated quadrupole moment Q (Stone, IAEA, INDC(NDS)-0833, 2021). A site's number counts its element's sites in the structure's order."], "structure": {"cell": {"a": 4.692, "c": 11.495}, "sites": [["Y", "1a", 0, 0, 0], ["Y", "1b", 0, 0, 0.5], ["Y", "2d", "1/3", "2/3", 0.1812], ["Mg", "2d", "1/3", "2/3", 0.6624], ["Rh", "2c", 0, 0, 0.2544], ["Rh", "2d", "1/3", "2/3", 0.4211], ["Rh", "2d", "1/3", "2/3", 0.9129]], "relaxed_in": "r²SCAN", "starting_structure": "a calculated one from the Alexandria database"}, "values": {"sites": {"Y1": {"Vzz_1e21_V_per_m2": 0.74, "asymmetry": 0.0}, "Y2": {"Vzz_1e21_V_per_m2": 0.64, "asymmetry": 0.0}, "Y3": {"Vzz_1e21_V_per_m2": 0.63, "asymmetry": 0.0}, "Mg": {"Vzz_1e21_V_per_m2": -0.14, "asymmetry": 0.0, "Vzz_axis": "along c (towards a neighbouring Rh)", "isotope": "25Mg", "quadrupole_coupling_size_MHz": 0.687, "highest_NQR_line_MHz": 0.206}, "Rh1": {"Vzz_1e21_V_per_m2": 4.53, "asymmetry": 0.0}, "Rh2": {"Vzz_1e21_V_per_m2": 1.72, "asymmetry": 0.0}, "Rh3": {"Vzz_1e21_V_per_m2": -5.36, "asymmetry": 0.0}}}, "ground_state": {"method": "r²SCAN", "program": "dft", "energy_above_hull_meV_per_atom": 0, "magnetic_order": "none"}, "notes_on_the_results": {"notes": ["At Y1, Y2, Y3, Rh1, Rh2 and Rh3, a coarser mesh of k-points may change the gradient by up to a quarter, or by 0.04 × 10²¹ V/m² where it is small."]}, "run_times": {"this_property": ["r²SCAN single point with electric field gradients (12 atoms, 1,125 k-points): 13 s on 16 vCPUs (AMD EPYC).", "r²SCAN single point with electric field gradients (12 atoms, 540 k-points): 22 s on 4 vCPUs (AMD EPYC).", "Together these used 4.9 vCPU-minutes."]}}